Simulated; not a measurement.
{"formula": "Zr3N4", "space_group": "Pnma", "property": "point defect", "of": {"defect": "N vacancy", "site": ["N", "4c", 0.006, 0.25, 0.7745]}, "method": {"name": "HSE06 supercell at one k-point, with the atoms held where r²SCAN left them after a search in PBEsol, and corrected for its size", "program": "VASP 6.6.1, with our DFT code for the band gap and the permittivities, and pydefect 0.10.1 for the correction", "known_error": "Seven anion vacancies' levels were 0.5 eV from measured ones on average."}, "notes": ["The remaining notes are on the crystal's structure and ground state.", "The gap in r²SCAN is typically 20 to 30% too narrow, by our tests."], "caution": "Some of these results are doubtful; see the notes after them.", "values": {"host_band_gap_eV": 1.98, "stable_charges": [3, 2, 1, 0], "further_charges_may_be_stable": true, "transition_levels": [{"charges": "+3/+2", "above_valence_band_eV": 1.18, "below_conduction_band_eV": 0.8}, {"charges": "+2/+1", "above_valence_band_eV": 1.47, "below_conduction_band_eV": 0.51}, {"charges": "+1/0", "above_valence_band_eV": null, "below_conduction_band_eV": null}]}, "structure": {"cell": {"a": 9.797, "b": 3.282, "c": 10.817}, "sites": [["Zr", "4c", 0.0691, 0.25, 0.1249], ["Zr", "4c", 0.1069, 0.25, 0.5935], ["Zr", "4c", 0.2308, 0.25, 0.8529], ["N", "4c", 0.006, 0.25, 0.7745], ["N", "4c", 0.2624, 0.25, 0.2151], ["N", "4c", 0.3567, 0.25, 0.4819], ["N", "4c", 0.397, 0.25, 0.9723]], "relaxed_in": "r²SCAN", "starting_structure": "a calculated one from the Materials Project"}, "ground_state": {"method": "r²SCAN", "program": "our DFT code", "energy_above_hull_meV_per_atom": 0, "magnetic_order": "none"}, "notes_on_the_results": {"notes": ["Charges from +3 to +1 were calculated, in a supercell of 84 atoms whose images lie 9.8 Å apart. There, at one mean-value k-point, away from Γ, VASP relaxed seven defect structures with PBEsol, and then, with r²SCAN, the best at each charge that the defect held. A relaxation stops, often at its first step in the second functional, once it is predicted to gain under 4 meV more in the first or 8 meV in the second, and that gain is counted. One that runs out of steps may have up to 50 meV left. The size correction (after Kumagai and Oba) uses a static permittivity of 46 to 70 by axis. Of three sites it is on the one that is lowest at a charge of +3, by 0.54 and 0.96 eV in PBEsol. Its other charges were started only there, and on another site its levels may differ. Of the four sites that N has, only three were calculated.", "VASP then ran HSE06 on three of the defect's structures and on the perfect cell, with the atoms held. Those are the states that were stable in r²SCAN or might become so, and the hybrid hasn't tested any other charge. The valence-band top is the perfect cell's highest level, moved by r²SCAN's step from its k-point to the true top, and the gap of 2.0 eV is HSE06's by our DFT code.", "As the Fermi level rises through the gap, the defect's charge goes from +3 to +2, then +1, then 0. (+3/+2) lies 1.18 eV above the valence-band top and 0.80 eV below the conduction-band bottom. (+2/+1) lies 1.47 eV above the valence-band top and 0.51 eV below the conduction-band bottom. (+1/0) isn't settled: at a charge of 0, its electron might trap itself in so polar a crystal, and no distortion that would trap it was calculated. It isn't known whether the defect can turn negative.", "Counting from the valence-band top, the study from r²SCAN's energies, in the same gap, has (+3/+2) at 1.18 eV; (+2/+1) at 1.48 eV; (+1/0) not settled.", "At a charge of +3, its 4 nearest Zr (at first 2.10 to 2.36 Å away) move about 0.25 Å outwards. At a charge of +2, with one unpaired electron and 55% of the atoms' spin on four Zr, its 4 nearest Zr (at first 2.10 to 2.36 Å away) move about 0.15 Å outwards. At a charge of +1, its 4 nearest Zr (at first 2.10 to 2.36 Å away) move about 0.1 Å outwards."]}, "run_times": {"this_property": ["Our DFT code, r²SCAN single point (28 atoms, 32 k-points): 14 s on 4 vCPUs (AMD EPYC).", "Our DFT code, HSE06 single point with band energies (28 atoms, 48 k-points, bands at 1 k-point): 4.0 min on 16 vCPUs (AMD EPYC).", "Our DFT code, r²SCAN single point with band energies (28 atoms, 81 k-points, bands at 4 k-points): 9 s on 16 vCPUs (AMD EPYC).", "Our DFT code, r²SCAN DFPT Γ-point phonons, permittivity and Born charges with their ground state (28 atoms, 84 k-points, further k-points of its own for the field's response): 3.0 min on 16 vCPUs (AMD EPYC).", "pydefect, finite-size charge corrections, 13 runs: 1 to 3 s each on 4 vCPUs (AMD EPYC), summing to 32 s.", "Its runs, timed or not, include those on the perfect crystal, and the semilocal search for the defect's structures."]}}